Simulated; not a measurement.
{"material": "amorphous Si₅₅N₄₅ at 2.652 g/cm³", "family": "covalent amorphous films", "design": {"base": "Si", "second": "N", "second_percent": 45, "third": null, "third_percent": 0, "fourth": null, "fourth_percent": 0, "packing": 94}, "nominal_atomic_percent": {"N": 45.0, "Si": 55.0}, "method": "One cell of this glass, which learned potentials quenched from the melt and DFT then relaxed. One cell's values scatter about the glass's. Springs hindered gas molecules from forming while it was hot, and where there is Si they also hinder any O from bonding to C or H. The density is an input. So fast a quench leaves far more dangling bonds than a real film has, and the composition may really crystallise or unmix. VASP then calculated the cells in r²SCAN+rVV10 at one k-point, without spin. A cell counts as relaxed if no force is over 0.15 eV/Å. A learned potential proposes how the ions follow a strain or a field, and directions in which it slides are pinned. That can leave one cell's modulus a fifth too high. The moduli are Voigt's averages, an upper bound. Neighbours are counted within 0.4 Å of the sum of their covalent radii but not across four-membered rings, and their means are over the atoms other than hydrogen. The mean bond length averages each kind of bond's median, and leaves out bonds to hydrogen. The formation energy is from the elements' crystals and molecules, whose runs had their own cutoff and k-meshes, with no correction. The electrons' responses are plain r²SCAN's. The spectrum is of independent electrons on a finer mesh, with the empty bands raised by HSE06's shift. The index is at 633 nm, from ε∞ in a finite field, with that spectrum's dispersion. A defect's absorption can pull a cell's index below √ε∞.", "check_against_measurements": {"summary": "Against measurements on deposited films, at their measured densities, this method's mean error, and its root-mean-square error in a change, were: Young's modulus 15% high and 31% (9 cases, and 4 with no value); index 31% high and 76% (10 cases, and 7 with no value); dielectric constant κ 4% low and 23% (13 cases, and 1 with no value). Over amorphous materials of all sorts, they were 1% high and 2% for 50 bond lengths, and 1% high and 13% for 53 coordination numbers. The index did no better than predicting no change. No formation energy or thermal conductivity was compared.", "properties": {"Young's modulus": {"bar": "missed, with an error in a change of 31%, against a bar of 22% and 143% for predicting no change", "least_change_taken_as_resolved": "37%"}, "dielectric constant κ": {"bar": "missed, with an error in a change of 23%, against a bar of 15% and 40% for predicting no change", "least_change_taken_as_resolved": "27%"}, "mean bond length": {"bar": "missed, with an error in a change of 2.7% among films, against a bar of 2% and 22% for predicting no change", "least_change_taken_as_resolved": "4%"}, "mean coordination number": {"bar": "missed, with an error in a change of 13% (15% among films), against a bar of 10% and 69% for predicting no change", "least_change_taken_as_resolved": "17%"}}, "failed": {"refractive index": "an error in a change of 76%, against a bar of 3.5% and 18% for predicting no change"}}, "atoms_in_the_cell": {"N": 46, "Si": 56}, "density_g_per_cm3": 2.652, "youngs_modulus_gpa": 194.139, "mean_coordination": 3.51, "mean_bond_length_angstrom": 1.911, "formation_energy_ev_per_atom": -0.746, "pressure_gpa": -6.325, "bulk_modulus_gpa": 115.73, "shear_modulus_gpa": 79.538, "failures": [], "structure_from_the_learned_potential": {"cubic_cell_side_angstrom": 11.155, "positions_angstrom": {"N": [[5.226, 9.972, 9.132], [10.454, 7.735, 8.906], [4.752, 1.535, 8.812], [6.837, 8.489, 7.16], [10.375, 5.591, 2.286], [0.241, 1.565, 6.438], [7.493, 9.057, 2.382], [6.268, 8.32, 11.01], [4.625, 4.42, 8.232], [3.232, 8.454, 10.48], [6.867, 5.54, 6.923], [6.859, 0.159, 7.292], [2.507, 2.574, 4.366], [8.261, 6.492, 4.544], [4.485, 9.299, 5.857], [2.114, 9.509, 1.632], [6.172, 4.78, 3.551], [6.496, 6.649, 2.117], [7.84, 6.99, 9.219], [9.598, 5.546, 7.471], [3.15, 6.534, 6.56], [0.641, 7.246, 0.097], [8.052, 9.855, 9.338], [3.168, 0.156, 10.734], [0.59, 3.801, 8.681], [0.678, 9.863, 10.422], [4.768, 9.009, 2.154], [2.785, 8.116, 4.053], [3.041, 2.075, 1.638], [1.227, 0.76, 8.535], [0.679, 1.458, 0.018], [9.267, 8.378, 0.194], [2.686, 2.825, 7.288], [6.695, 2.628, 7.251], [2.965, 6.737, 1.445], [4.818, 3.666, 5.602], [3.825, 0.099, 3.701], [2.837, 3.013, 10.125], [1.236, 4.704, 0.507], [5.536, 7.272, 4.874], [4.355, 1.029, 6.114], [9.838, 5.381, 10.477], [2.009, 10.443, 5.839], [2.585, 5.845, 9.566], [10.755, 10.048, 7.288], [5.035, 7.11, 8.719]], "Si": [[8.045, 1.482, 7.632], [2.322, 9.829, 11.091], [2.365, 6.998, 10.927], [1.622, 5.782, 5.882], [9.743, 1.673, 5.961], [10.978, 5.776, 0.599], [4.762, 0.279, 9.999], [7.604, 2.36, 3.552], [7.87, 8.405, 10.288], [7.465, 2.962, 1.196], [10.028, 10.806, 2.318], [6.158, 0.913, 0.847], [3.902, 7.69, 5.355], [2.485, 5.088, 1.842], [6.756, 9.9, 8.202], [0.196, 0.298, 9.852], [3.179, 8.296, 2.341], [10.508, 2.394, 0.818], [11.137, 4.715, 7.275], [3.504, 2.537, 5.807], [6.61, 6.381, 3.883], [0.061, 7.471, 5.264], [1.108, 2.327, 7.774], [10.68, 3.939, 2.981], [1.686, 4.169, 3.989], [3.697, 10.758, 5.432], [10.641, 8.443, 7.36], [9.41, 6.318, 9.048], [4.878, 8.437, 9.873], [6.631, 6.953, 7.977], [5.572, 1.271, 7.302], [2.408, 1.681, 0.059], [8.442, 5.442, 6.062], [6.194, 8.238, 1.566], [9.672, 6.834, 3.437], [0.813, 11.124, 6.966], [3.778, 2.942, 8.685], [3.792, 5.992, 8.243], [6.141, 4.952, 1.804], [8.821, 0.407, 4.16], [8.619, 0.754, 0.718], [5.843, 4.116, 7.001], [1.163, 10.571, 2.697], [6.139, 8.778, 5.589], [2.616, 1.257, 3.141], [5.163, 10.685, 2.737], [10.842, 8.441, 10.484], [5.474, 3.316, 4.018], [4.142, 3.443, 1.956], [1.731, 4.346, 9.99], [9.193, 3.594, 4.825], [1.446, 9.24, 4.612], [7.108, 10.013, 3.845], [8.935, 0.262, 9.601], [9.164, 3.683, 10.529], [9.139, 8.696, 1.954]]}}, "structure_relaxed_by_dft": {"cubic_cell_side_angstrom": 11.155, "positions_angstrom": {"N": [[5.218, 9.967, 9.114], [10.462, 7.749, 8.9], [4.753, 1.536, 8.805], [6.845, 8.484, 7.168], [10.379, 5.6, 2.285], [0.251, 1.524, 6.404], [7.485, 9.071, 2.375], [6.268, 8.34, 11.006], [4.614, 4.418, 8.233], [3.237, 8.463, 10.486], [6.857, 5.543, 6.931], [6.856, 0.156, 7.277], [2.5, 2.559, 4.368], [8.273, 6.486, 4.539], [4.516, 9.311, 5.844], [2.109, 9.519, 1.64], [6.142, 4.806, 3.542], [6.514, 6.659, 2.108], [7.851, 7.0, 9.227], [9.582, 5.543, 7.468], [3.186, 6.576, 6.583], [0.649, 7.256, 0.095], [8.052, 9.86, 9.337], [3.154, 0.163, 10.727], [0.574, 3.794, 8.706], [0.684, 9.868, 10.419], [4.759, 9.0, 2.143], [2.797, 8.138, 4.059], [3.052, 2.053, 1.651], [1.206, 0.769, 8.529], [0.661, 1.473, 0.034], [9.275, 8.392, 0.194], [2.676, 2.82, 7.294], [6.693, 2.626, 7.235], [2.964, 6.741, 1.452], [4.818, 3.66, 5.606], [3.806, 0.084, 3.712], [2.835, 3.019, 10.135], [1.239, 4.713, 0.518], [5.553, 7.282, 4.87], [4.348, 1.038, 6.105], [9.86, 5.399, 10.46], [2.02, 10.416, 5.857], [2.596, 5.848, 9.582], [10.744, 10.029, 7.252], [5.048, 7.101, 8.746]], "Si": [[8.046, 1.481, 7.59], [2.318, 9.833, 11.092], [2.37, 7.002, 10.927], [1.66, 5.762, 5.978], [9.763, 1.691, 5.936], [10.98, 5.792, 0.603], [4.756, 0.272, 9.984], [7.616, 2.368, 3.539], [7.879, 8.409, 10.292], [7.355, 2.877, 1.187], [10.012, 10.804, 2.306], [6.103, 0.854, 0.844], [3.917, 7.703, 5.359], [2.476, 5.094, 1.851], [6.755, 9.901, 8.196], [0.195, 0.303, 9.853], [3.174, 8.297, 2.347], [10.524, 2.459, 0.82], [11.107, 4.623, 7.186], [3.487, 2.548, 5.813], [6.63, 6.393, 3.882], [0.077, 7.424, 5.273], [1.076, 2.344, 7.749], [10.709, 3.942, 2.984], [1.699, 4.183, 4.046], [3.698, 10.756, 5.446], [10.628, 8.425, 7.335], [9.424, 6.333, 9.025], [4.879, 8.437, 9.874], [6.638, 6.947, 7.992], [5.566, 1.266, 7.288], [2.402, 1.692, 0.059], [8.438, 5.427, 6.077], [6.195, 8.242, 1.559], [9.686, 6.838, 3.445], [0.809, 11.107, 6.969], [3.764, 2.943, 8.687], [3.797, 6.002, 8.249], [6.118, 4.986, 1.813], [8.808, 0.418, 4.158], [8.627, 0.797, 0.713], [5.836, 4.118, 7.005], [1.142, 10.559, 2.706], [6.164, 8.777, 5.592], [2.598, 1.238, 3.161], [5.139, 10.658, 2.757], [10.846, 8.445, 10.479], [5.514, 3.31, 4.038], [4.105, 3.422, 2.007], [1.715, 4.353, 9.989], [9.204, 3.61, 4.822], [1.449, 9.219, 4.637], [7.108, 10.012, 3.845], [8.933, 0.259, 9.592], [9.203, 3.719, 10.444], [9.133, 8.686, 1.959]]}}, "run_times": ["melt and quenches on learned NEPs in LAMMPS, and an anneal on PET-MAD-S 1.6, 6 runs (98 to 102 atoms): 5,178 to 5,794 s each on 4 vCPUs (AMD EPYC).", "r²SCAN+rVV10 relaxation in VASP, 6 runs (98 to 102 atoms): 382 to 830 s each on 16 vCPUs (AMD EPYC, Intel Xeon).", "r²SCAN response to a field in VASP, 3 runs (98 to 102 atoms): 2,168 to 5,906 s each on 16 vCPUs (AMD EPYC).", "r²SCAN+rVV10 force constants in VASP, 2 runs (98 to 102 atoms): 495 to 640 s each on 16 vCPUs (AMD EPYC).", "r²SCAN+rVV10 elastic constants in VASP, 6 runs (98 to 102 atoms): 745 to 1,150 s each on 16 vCPUs (AMD EPYC, Intel Xeon).", "HSE06 levels in VASP, 4 runs (98 to 102 atoms): 77 to 138 s each on 16 vCPUs (AMD EPYC, Intel Xeon).", "r²SCAN optical spectrum in VASP, 4 runs (98 to 102 atoms): 387 to 855 s each on 16 vCPUs (AMD EPYC).", "r²SCAN response to a field in VASP, with no result: 110 s on 16 vCPUs (AMD EPYC).", "r²SCAN response to a field in VASP (again, by damped steps, as the Born charges had missed their sum rule), with no result: 4,696 s on 16 vCPUs (AMD EPYC).", "r²SCAN response to a field in VASP (again, by damped steps, as the Born charges had missed their sum rule) (102 atoms): 3,271 s on 16 vCPUs (AMD EPYC)."]}